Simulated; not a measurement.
{"series": "A free film of a compound in the phase α-PbO₂-type (Pbcn) with (110) faces, 3 layers of cations thick, at its crystal's own lattice, bare", "what_changes": "the compound", "about": "These values are gathered from the members' own records, and the series may have further members that aren't given here. A pair of members is compared in the methods that have both. The methods disagree on it if two put it in opposite orders, each by more than any stated margin, and it's otherwise too close to tell if one is within that margin. Signs are counted likewise. A percentage is null where the mean size is within the margin. Agreement between methods doesn't show that they're right.", "quantities": [{"quantity": "the mean surface energy of its two faces, in J/m²", "methods_and_checks": ["Single points, in VASP unless another code is named, on r²SCAN+rVV10 structures that the learned potential PET-MAD searched, at 0 K with static nuclei. One-shot HSE06 is HSE06's energy and levels on r²SCAN+rVV10's orbitals, without self-consistency. r²SCAN+rVV10's bare surface energies, as means over Wulff shapes, against 17 measured on oxides, nearly all by calorimetry on powders: 28% off on average (our mark is 25%), and 7 are too large in size; the changes between them are 79% off (mark 50%), and 37 of 49 go the right way. This missed our marks. The measurements disagree too: monoclinic ZrO2 has 3.45 J/m² by its heat of solution (Radha et al., 2009), and 1.93 by that of adsorbing water (Drazin and Castro, 2015). r²SCAN+rVV10's shifts of the outer atoms, against 18 from diffraction on TiO2, Al2O3, MgO and ZnO: 64% off on average (our mark is 40%), and 12 are too large in size; 16 of 18 have the right sign. This missed our marks. A search with twice the effort, from another seed, found a lower form, by over 0.02 J/m², in 0 of 40 bare films that keep their phase. The largest gain was 0.00 J/m², or 0% of their mean surface energy. The records give the forms so found, but a film with no such start may have missed as much."], "members": [{"member": "TiO2", "r²SCAN+rVV10": 1.349, "r²SCAN": 1.128, "PBEsol": 0.982, "LDA": 1.146, "one-shot HSE06": 0.956}, {"member": "SnO2", "r²SCAN+rVV10": 1.705, "r²SCAN": 1.497, "PBEsol": 1.34, "LDA": 1.52, "one-shot HSE06": 1.391}, {"member": "GeO2", "r²SCAN+rVV10": 1.688, "r²SCAN": 1.428, "PBEsol": 1.281, "LDA": 1.519, "one-shot HSE06": 1.277}], "agreement": {"margin": 0.02, "all methods": {"on_each_member's_sign": {"agree": 3, "disagree": 0}, "on_each_pair's_order": {"agree": 2, "disagree": 0, "too_close_to_tell": 1}}, "r²SCAN against r²SCAN+rVV10": {"on_each_member's_sign": {"agree": 3, "disagree": 0}, "on_each_pair's_order": {"agree": 2, "disagree": 0, "too_close_to_tell": 1}, "mean_difference": -0.23, "mean_absolute_difference_as_percent_of_the_mean_size": 14.5, "mean_absolute_difference_in_changes_between_members_as_percent_of_their_mean_size": 14.6}, "PBEsol against r²SCAN+rVV10": {"on_each_member's_sign": {"agree": 3, "disagree": 0}, "on_each_pair's_order": {"agree": 2, "disagree": 0, "too_close_to_tell": 1}, "mean_difference": -0.38, "mean_absolute_difference_as_percent_of_the_mean_size": 24.0, "mean_absolute_difference_in_changes_between_members_as_percent_of_their_mean_size": 11.8}, "LDA against r²SCAN+rVV10": {"on_each_member's_sign": {"agree": 3, "disagree": 0}, "on_each_pair's_order": {"agree": 2, "disagree": 0, "too_close_to_tell": 1}, "mean_difference": -0.186, "mean_absolute_difference_as_percent_of_the_mean_size": 11.7, "mean_absolute_difference_in_changes_between_members_as_percent_of_their_mean_size": 9.6}, "one-shot HSE06 against r²SCAN+rVV10": {"on_each_member's_sign": {"agree": 3, "disagree": 0}, "on_each_pair's_order": {"agree": 2, "disagree": 0, "too_close_to_tell": 1}, "mean_difference": -0.373, "mean_absolute_difference_as_percent_of_the_mean_size": 23.6, "mean_absolute_difference_in_changes_between_members_as_percent_of_their_mean_size": 27.2}}}, {"quantity": "the film's energy over the compound's usual crystal, in meV per cation", "methods_and_checks": ["Single points, in VASP unless another code is named, on r²SCAN+rVV10 structures that the learned potential PET-MAD searched, at 0 K with static nuclei. One-shot HSE06 is HSE06's energy and levels on r²SCAN+rVV10's orbitals, without self-consistency. r²SCAN+rVV10's bare surface energies, as means over Wulff shapes, against 17 measured on oxides, nearly all by calorimetry on powders: 28% off on average (our mark is 25%), and 7 are too large in size; the changes between them are 79% off (mark 50%), and 37 of 49 go the right way. This missed our marks. The measurements disagree too: monoclinic ZrO2 has 3.45 J/m² by its heat of solution (Radha et al., 2009), and 1.93 by that of adsorbing water (Drazin and Castro, 2015). r²SCAN+rVV10's shifts of the outer atoms, against 18 from diffraction on TiO2, Al2O3, MgO and ZnO: 64% off on average (our mark is 40%), and 12 are too large in size; 16 of 18 have the right sign. This missed our marks. A search with twice the effort, from another seed, found a lower form, by over 0.02 J/m², in 0 of 40 bare films that keep their phase. The largest gain was 0.00 J/m², or 0% of their mean surface energy. The records give the forms so found, but a film with no such start may have missed as much."], "members": [{"member": "TiO2", "r²SCAN+rVV10": 461.9, "r²SCAN": 388.9, "PBEsol": 332.7, "LDA": 386.6, "one-shot HSE06": 337.6}, {"member": "SnO2", "r²SCAN+rVV10": 730.0, "r²SCAN": 655.3, "PBEsol": 583.8, "LDA": 650.8, "one-shot HSE06": 621.7}, {"member": "GeO2", "r²SCAN+rVV10": 673.6, "r²SCAN": 594.2, "PBEsol": 533.5, "LDA": 607.7, "one-shot HSE06": 549.0}], "agreement": {"margin": 3.0, "all methods": {"on_each_member's_sign": {"agree": 3, "disagree": 0}, "on_each_pair's_order": {"agree": 3, "disagree": 0}}, "r²SCAN against r²SCAN+rVV10": {"on_each_member's_sign": {"agree": 3, "disagree": 0}, "on_each_pair's_order": {"agree": 3, "disagree": 0}, "mean_difference": -75.7, "mean_absolute_difference_as_percent_of_the_mean_size": 12.2, "mean_absolute_difference_in_changes_between_members_as_percent_of_their_mean_size": 2.4}, "PBEsol against r²SCAN+rVV10": {"on_each_member's_sign": {"agree": 3, "disagree": 0}, "on_each_pair's_order": {"agree": 3, "disagree": 0}, "mean_difference": -139.0, "mean_absolute_difference_as_percent_of_the_mean_size": 22.3, "mean_absolute_difference_in_changes_between_members_as_percent_of_their_mean_size": 6.3}, "LDA against r²SCAN+rVV10": {"on_each_member's_sign": {"agree": 3, "disagree": 0}, "on_each_pair's_order": {"agree": 3, "disagree": 0}, "mean_difference": -73.5, "mean_absolute_difference_as_percent_of_the_mean_size": 11.8, "mean_absolute_difference_in_changes_between_members_as_percent_of_their_mean_size": 5.0}, "one-shot HSE06 against r²SCAN+rVV10": {"on_each_member's_sign": {"agree": 3, "disagree": 0}, "on_each_pair's_order": {"agree": 3, "disagree": 0}, "mean_difference": -119.0, "mean_absolute_difference_as_percent_of_the_mean_size": 19.1, "mean_absolute_difference_in_changes_between_members_as_percent_of_their_mean_size": 6.1}}}, {"quantity": "the film's gap, in eV", "methods_and_checks": ["Single points, in VASP unless another code is named, on r²SCAN+rVV10 structures that the learned potential PET-MAD searched, at 0 K with static nuclei. One-shot HSE06 is HSE06's energy and levels on r²SCAN+rVV10's orbitals, without self-consistency. The crystals' ionisation energies in HSE06, one-shot or self-consistent, against 9 from photoemission on oxides and GaN: 7% off on average (our mark is 10%), and 3 are too large in size; the changes between them are 71% off (mark 50%), and 24 of 27 go the right way. This missed our marks. A search with twice the effort, from another seed, found a lower form, by over 0.02 J/m², in 0 of 40 bare films that keep their phase. The largest gain was 0.00 J/m², or 0% of their mean surface energy. The records give the forms so found, but a film with no such start may have missed as much. One-shot gaps are wider than self-consistent ones by 10% in TiO2, 32% in CeO2, and within 5% of them in our other compounds that had both."], "members": [{"member": "TiO2", "r²SCAN+rVV10": 3.04, "one-shot HSE06": 4.63}, {"member": "SnO2", "r²SCAN+rVV10": 1.74, "one-shot HSE06": 2.81}, {"member": "GeO2", "r²SCAN+rVV10": 2.42, "one-shot HSE06": 3.64}], "agreement": {"margin": 0.05, "one-shot HSE06 against r²SCAN+rVV10": {"on_each_member's_sign": {"agree": 3, "disagree": 0}, "on_each_pair's_order": {"agree": 3, "disagree": 0}, "mean_difference": 1.29, "mean_absolute_difference_as_percent_of_the_mean_size": 53.9, "mean_absolute_difference_in_changes_between_members_as_percent_of_their_mean_size": 40.0}}}, {"quantity": "the crystal's ionisation energy through the film's faces, as their mean, in eV", "methods_and_checks": ["Single points, in VASP unless another code is named, on r²SCAN+rVV10 structures that the learned potential PET-MAD searched, at 0 K with static nuclei. One-shot HSE06 is HSE06's energy and levels on r²SCAN+rVV10's orbitals, without self-consistency. The crystals' ionisation energies in HSE06, one-shot or self-consistent, against 9 from photoemission on oxides and GaN: 7% off on average (our mark is 10%), and 3 are too large in size; the changes between them are 71% off (mark 50%), and 24 of 27 go the right way. This missed our marks. A search with twice the effort, from another seed, found a lower form, by over 0.02 J/m², in 0 of 40 bare films that keep their phase. The largest gain was 0.00 J/m², or 0% of their mean surface energy. The records give the forms so found, but a film with no such start may have missed as much. One-shot gaps are wider than self-consistent ones by 10% in TiO2, 32% in CeO2, and within 5% of them in our other compounds that had both."], "members": [{"member": "TiO2", "r²SCAN+rVV10": 7.51, "one-shot HSE06": 8.17}, {"member": "SnO2", "r²SCAN+rVV10": 7.91, "one-shot HSE06": 8.77}, {"member": "GeO2", "r²SCAN+rVV10": 8.28, "one-shot HSE06": 9.11}], "agreement": {"margin": 0.05, "one-shot HSE06 against r²SCAN+rVV10": {"on_each_member's_sign": {"agree": 3, "disagree": 0}, "on_each_pair's_order": {"agree": 3, "disagree": 0}, "mean_difference": 0.783, "mean_absolute_difference_as_percent_of_the_mean_size": 9.9, "mean_absolute_difference_in_changes_between_members_as_percent_of_their_mean_size": 26.0}}}, {"quantity": "the mean surface stress, in N/m", "methods_and_checks": ["Single points, in VASP unless another code is named, on r²SCAN+rVV10 structures that the learned potential PET-MAD searched, at 0 K with static nuclei. One-shot HSE06 is HSE06's energy and levels on r²SCAN+rVV10's orbitals, without self-consistency. It hasn't been checked against measurements. A search with twice the effort, from another seed, found a lower form, by over 0.02 J/m², in 0 of 40 bare films that keep their phase. The largest gain was 0.00 J/m², or 0% of their mean surface energy. The records give the forms so found, but a film with no such start may have missed as much."], "members": [{"member": "TiO2", "r²SCAN+rVV10": -3.71}, {"member": "SnO2", "r²SCAN+rVV10": -1.33}, {"member": "GeO2", "r²SCAN+rVV10": -2.19}]}]}